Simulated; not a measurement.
{"series": "A molecule breaks one of a surface atom's bonds (the etchant: H₂O₂; the proton's relay: none; the surface: Si(100)-(2×1), with one H on each dimer atom; the site: 1; the atom's end groups: H; the atom's bonds to the solid: 3; the O atoms in its back bonds: 1; the kind of bond: one to the solid)", "what_changes": "the bond", "about": "These values are gathered from the members' own records, and the series may have further members that aren't given here. A pair of members is compared in the methods that have both. The methods disagree on it if two put it in opposite orders, each by more than any stated margin, and it's otherwise too close to tell if one is within that margin. Signs are counted likewise. A percentage is null where the mean size is within the margin. Agreement between methods doesn't show that they're right.", "quantities": [{"quantity": "the reaction energy, in eV", "methods_and_checks": ["Plane-wave PAW DFT on slabs in the DFT code, with no zero-point terms. A learned potential proposed the structures, r²SCAN+rVV10 converged them, and any other method is a single point on those. Where 17 saddles from the same search were set against experiments, mostly for small molecules on silicon and metals, r²SCAN+rVV10's energy from the gas was off by 0.38 eV on average (70% of their mean size), and too low in 16. Against seven measured activation energies of eliminations from silanes, halodisilanes and germanes in the gas, r²SCAN+rVV10 with zero-point terms was off by 0.18 eV on average (8%), and missed our mark on the changes between like reactions (0.28 eV off, or about 100% of their mean size). On those molecules ωB97M-V (7%) and CCSD(T) (5%) met our marks. The highest step of one atom's removal didn't predict the measured activation energies of eight whole etches of Si and SiO₂, and missed our mark. Three of those, all by halogens or their atoms, had a stage for which no path to a stable product was found, and the other five were off by 0.8 eV on average (about 80%). RPBE has no dispersion term, so can put a state that dispersion binds, as it does a large adsorbed molecule, far too high. The methods' agreement is therefore also counted without it."], "members": [{"member": "to *Si (a back bond)", "note": "Its own record lists a doubt. A search for the etchant's first reaction there has a record of its own.", "r²SCAN+rVV10": -5.05, "HSE06-D3(BJ)": -4.83, "rev-vdW-DF2": -4.72, "RPBE": -4.0, "ωB97M-V": -5.11}, {"member": "to *SiH (a dimer bond)", "note": "Its own record lists a doubt. A search for the etchant's first reaction there has a record of its own.", "r²SCAN+rVV10": -5.74, "HSE06-D3(BJ)": -5.59, "rev-vdW-DF2": -5.38, "RPBE": -4.72, "ωB97M-V": -5.84}], "agreement": {"margin": 0.03, "all methods but RPBE": {"on_each_member's_sign": {"agree": 2, "disagree": 0}, "on_each_pair's_order": {"agree": 1, "disagree": 0}}, "all methods": {"on_each_member's_sign": {"agree": 2, "disagree": 0}, "on_each_pair's_order": {"agree": 1, "disagree": 0}}, "HSE06-D3(BJ) against r²SCAN+rVV10": {"on_each_member's_sign": {"agree": 2, "disagree": 0}, "on_each_pair's_order": {"agree": 1, "disagree": 0}, "mean_difference": 0.185, "mean_absolute_difference_as_percent_of_the_mean_size": 3.4, "mean_absolute_difference_in_changes_between_members_as_percent_of_their_mean_size": 10.1}, "rev-vdW-DF2 against r²SCAN+rVV10": {"on_each_member's_sign": {"agree": 2, "disagree": 0}, "on_each_pair's_order": {"agree": 1, "disagree": 0}, "mean_difference": 0.345, "mean_absolute_difference_as_percent_of_the_mean_size": 6.4, "mean_absolute_difference_in_changes_between_members_as_percent_of_their_mean_size": 4.3}, "ωB97M-V against r²SCAN+rVV10": {"on_each_member's_sign": {"agree": 2, "disagree": 0}, "on_each_pair's_order": {"agree": 1, "disagree": 0}, "mean_difference": -0.08, "mean_absolute_difference_as_percent_of_the_mean_size": 1.5, "mean_absolute_difference_in_changes_between_members_as_percent_of_their_mean_size": 5.8}, "RPBE against r²SCAN+rVV10": {"on_each_member's_sign": {"agree": 2, "disagree": 0}, "on_each_pair's_order": {"agree": 1, "disagree": 0}, "mean_difference": 1.04, "mean_absolute_difference_as_percent_of_the_mean_size": 19.2, "mean_absolute_difference_in_changes_between_members_as_percent_of_their_mean_size": 4.3}}}]}